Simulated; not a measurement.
{"formula": "TiC", "space_group": "Fm-3m", "property": "orbital make-up of the electronic states", "method": {"name": "r²SCAN, with Löwdin's projections of the states", "program": "our DFT code", "known_error": "In our tests on 61 crystals, our DFT code and VASP agreed within 0.05 eV on a centre and 1 point on a share nine times in ten, but another choice of orbitals often changes a share by 10 to 60% of itself, and typically moves a centre by 0.1 eV, or by 0.3 for an early metal's d and 0.7 for a metal's p."}, "notes": ["Our DFT code projects the states on free atoms' orbitals, made orthogonal by Löwdin's method, and our own script averages over energy, so counts and shares are approximate.", "A shell's centre is the mean energy of the middle 80% of its filled states, over all its element's atoms, and its marks are the means around their 10% and 90% points. Its count includes its share of the bonds, so a formally empty shell has one too.", "Energies are from the Fermi level, and states are counted down to −17 eV. A shell may have gaps between its marks, so its centre is a mean and needn't be a level. Weight in a distant band can pull a mark far out, and the centre too.", "Densities of states are of both spins, and are converged to about 5%, except beside narrow peaks and in dips. Those at the Fermi level are averaged over about 0.1 eV, so beside a steep edge they take in its tail.", "The rest of the states lies in shells that aren't named, such as most elements' outer s, or in no orbital, as between the atoms. Most metals' empty p shells aren't projected on, so their neighbours' counts and shares take in part of that weight."], "values": {"filled_shells": {"Ti 3d": {"electrons_per_atom": 2.7, "centre_eV": null, "lower_mark_eV": null, "upper_mark_eV": -1.4}, "C 2p": {"electrons_per_atom": 3.3, "centre_eV": -3.04, "lower_mark_eV": -4.8, "upper_mark_eV": -1.4}}, "states_at_the_fermi_level_per_eV_per_atom": 0.12, "mean_states_per_eV_per_atom_in_ranges_from_the_fermi_level": {"−1.5 to 0 eV": 0.23, "−0.3 to 0 eV": 0.11, "0 to 0.3 eV": 0.13, "0 to 1.5 eV": 0.24}, "shares_at_the_fermi_level_percent": {"C 2p": 51, "Ti 3d": 47, "the rest": 2}, "states_at_the_fermi_level_per_eV_per_atom_of_its_element": {"Ti 3d": 0.12, "C 2p": 0.12}}, "structure": {"cell": {"a": 4.328}, "sites": [["Ti", "4a", 0, 0, 0], ["C", "4b", 0.5, 0.5, 0.5]], "relaxed_in": "r²SCAN", "starting_structure": "a measured one from the Crystallography Open Database"}, "ground_state": {"method": "r²SCAN", "program": "our DFT code", "energy_above_hull_meV_per_atom": 0, "magnetic_order": "none"}, "notes_on_the_results": {"notes": ["Part of Ti 3d lies far down, among the s bands, which pull its lower mark down to −8.4 eV, and can pull its centre too, which comes out at −3.15 eV, so neither is given as a value.", "Within 1.5 eV of the Fermi level the density of states, per eV and atom and averaged over about 0.1 eV, is highest (0.42) at the lower end of that range. Within 1.5 eV of the Fermi level it is lowest (0.11) at −0.20 eV."]}, "run_times": {"this_property": ["Our DFT code, r²SCAN single point with density of states (2 atoms, 14×14×14 k-mesh, 26×26×26 k-mesh for the density of states): 3 s on 4 vCPUs (AMD EPYC)."]}}